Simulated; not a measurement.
{"formula": "Sr2FeTaO6", "space_group": "P2_1/c", "property": "lattice thermal conductivity", "of": {"temperature_K": 600}, "method": {"name": "the phonons' Boltzmann equation with three-phonon, four-phonon and isotope scattering but none by spins, and wave-like tunnelling between branches, on forces from r²SCAN+U", "program": "The DFT code, phono3py 4.13 and FourPhonon 1.3, with our own scripts for the force constants", "known_error": "In our test of r²SCAN near 300 K on 7 crystals with such strongly damped phonons, it was typically a factor of 1.4 from the measured value, and mostly too low. None of those was a metal or a magnet, or held hydrogen."}, "notes": ["The crystal is taken as perfectly ordered, and any mixing of its elements on one kind of site, as in a solid solution, would usually lower the conductivity, and greatly if their masses differ widely.", "The conductivity is a mean over directions, for the perfect lattice as it is at 0 K, whether or not that survives to this temperature.", "The force constants were fitted to the forces in 36 randomly displaced supercells, with Born charges found by perturbation theory with PBEsol+U, on the crystal as relaxed in that, with a U of 3.5 eV on Fe.", "The forces are those of the antiferromagnetic state that was calculated, at 0 K. Heat that the spins carry is left out, and so is their scattering of phonons. That scattering would lower the lattice's part, above all where the spins are disordered. In our test at 300 K, MnF₂, MnO and MnTe, and NiO and Fe₂O₃ with a U, came out at 0.7 to 1.4 times their measured conductivities, but Cr₂O₃ at 3.4 times.", "The strongest bonds set the cubic forces' share, which says little of a loosely held atom.", "The carriers' medians are weighted by the heat that each mode carries, and that of the free path needn't be the product of the other two. These medians follow whichever modes still carry the heat, so more scattering can raise them.", "Branches are counted from the lowest at each wavevector.", "The phonons' mesh has 315 wavevectors, and a listed mode's share of the heat is that of all its equivalent wavevectors together. The modes nearest Γ also stand for the longer waves that the mesh misses, so their shares, and those of the lowest frequencies, depend on the mesh. The four-phonon rates are sampled at random, so the lifetime and share of a mode that is scattered mostly that way can be far off.", "Tunnelling between branches is in the conductivity, and is left out of the shares of the heat and of the medians.", "The grains' walls are taken to scatter every phonon. The values by axis within one grain have the bulk crystal's tunnelling.", "An element's sites are numbered in the order in which the structure lists them.", "The heat capacity and the diffusivity too are the vibrations' alone.", "Wavevectors q are in the reciprocal axes of the conventional cell.", "The values leave out spin–orbit coupling.", "The remaining notes are on the crystal's structure and ground state.", "In our tests on oxides, the gap in r²SCAN with a U missed measured ones by 0.5 eV on average, and was about as often too wide as too narrow.", "r²SCAN+U can choose the wrong magnetic order, or give one to a crystal that really has none."], "caution": "Some of these results are doubtful; see the notes after them.", "structure": {"cell": {"a": 5.634, "b": 5.613, "c": 9.724, "beta": 125.41}, "sites": [["Sr", "4e", 0.2473, 0.0087, 0.7497], ["Fe", "2a", 0, 0, 0], ["Ta", "2d", 0.5, 0, 0.5], ["O", "4e", 0.2141, 0.2343, 0.4748], ["O", "4e", 0.2408, 0.7386, 0.4746], ["O", "4e", 0.3012, 0.0034, 0.2525]], "relaxed_in": "r²SCAN+U (U = 2.5 eV on Fe)", "starting_structure": "a calculated one from the Materials Project"}, "values": {"conductivity_W_per_m_K": 2.0, "conductivity_by_axis_W_per_m_K": {"a": 2.1, "b": 2.2, "c": 1.9}, "principal_conductivities_W_per_m_K": [1.8, 2.1, 2.2], "isotopically_pure_conductivity_W_per_m_K": 2.0, "conductivity_in_100_nm_grains_W_per_m_K": 2.0, "conductivity_by_axis_within_one_100_nm_grain_W_per_m_K": {"a": 2.0, "b": 2.0, "c": 1.9}, "frequency_below_which_heat_is_carried_in_100_nm_grains_cm-1": {"50%": 119, "90%": 384}, "percent_of_heat_by_the_lowest_three_branches_in_100_nm_grains": 39, "lattice_thermal_diffusivity_mm2_per_s": 0.66, "isochoric_heat_capacity_MJ_per_m3_K": 3.11, "heat_carriers": {"median_free_path_nm": 1.4, "median_speed_km_per_s": 2.5, "median_lifetime_ps": 0.8, "percent_of_heat_capacity_that_carries_half_the_heat": 4.8}, "frequency_below_which_heat_is_carried_cm-1": {"50%": 104, "90%": 378}, "percent_of_heat_by_frequency_cm-1": {"0 to 100": 49, "100 to 200": 22, "200 to 300": 10, "300 to 400": 13, "400 to 500": 2, "500 to 600": 5, "over 600": 1}, "percent_of_heat_by_branch": {"1": 13, "2": 22, "3": 7, "4": 4, "5": 2, "6": 1, "7 to 60": 51}, "modes_that_carry_the_most_heat": [{"branch": 3, "at": "q = (0, 1/9, 0)", "equivalent_wavevectors": 2, "frequency_cm-1": 44, "speed_km_per_s": 6.4, "lifetime_ps": 6.1, "percent_of_heat": 3.2}, {"branch": 2, "at": "q = (0, 1/9, 0)", "equivalent_wavevectors": 2, "frequency_cm-1": 25, "speed_km_per_s": 3.7, "lifetime_ps": 13, "percent_of_heat": 2.3}, {"branch": 2, "at": "q = (1/7, 0, −1/5)", "equivalent_wavevectors": 2, "frequency_cm-1": 33, "speed_km_per_s": 3.6, "lifetime_ps": 9.4, "percent_of_heat": 2.2}, {"branch": 2, "at": "q = (0, 0, 1/5)", "equivalent_wavevectors": 2, "frequency_cm-1": 32, "speed_km_per_s": 3.6, "lifetime_ps": 8.4, "percent_of_heat": 1.9}, {"branch": 1, "at": "q = (1/7, 1/9, −1/5)", "equivalent_wavevectors": 4, "frequency_cm-1": 38, "speed_km_per_s": 3.2, "lifetime_ps": 5.8, "percent_of_heat": 1.8}, {"branch": 2, "at": "q = (1/7, 1/9, 0)", "equivalent_wavevectors": 4, "frequency_cm-1": 44, "speed_km_per_s": 3.3, "lifetime_ps": 5.2, "percent_of_heat": 1.7}, {"branch": 2, "at": "q = (1/7, 1/9, −1/5)", "equivalent_wavevectors": 4, "frequency_cm-1": 40, "speed_km_per_s": 3.3, "lifetime_ps": 4.5, "percent_of_heat": 1.4}, {"branch": 1, "at": "q = (0, 1/9, 1/5)", "equivalent_wavevectors": 4, "frequency_cm-1": 36, "speed_km_per_s": 3.4, "lifetime_ps": 3.2, "percent_of_heat": 1.1}], "heat_capacity_weighted_anharmonic_linewidth_percent_of_frequency": 7.5, "cubic_forces_at_classical_thermal_displacements_percent_of_harmonic": 20, "four_phonon_percent_of_heat_carrying_phonons_scattering": 23, "tunnelling_percent_of_conductivity": 42}, "ground_state": {"method": "r²SCAN+U", "program": "dft", "energy_above_hull_meV_per_atom": 0, "magnetic_order": "antiferromagnetic"}, "notes_on_the_results": {"notes": ["The direction of the lowest principal value lies 6° from the normal to a and b.", "The conductivity would be 20% higher without four-phonon scattering, and 1% lower in the relaxation-time approximation.", "Our own correction for the longest sound waves, which phono3py's mesh samples poorly, gives 5% of the conductivity.", "Tunnelling isn't calculated again for the mean values without four-phonon scattering, with one isotope of each element and in grains, but is held at 0.86 W/(m K).", "By the fitted force constants, the lowest optical mode at Γ is 48 cm⁻¹, with 61% of its kinetic energy on O (30% on O1 and 30% on O2) and 39% on Sr; and the lowest mode of the waves that double the cell, at q = (0, 0, 1/2), is 44 cm⁻¹, with 47% of its kinetic energy on O (24% on O2 and 23% on O1) and 40% on Sr.", "At 600 K its phonons are strongly damped. Heat then also shifts their frequencies, which is left out, and can change the value by a third or more.", "A separate calculation of its harmonic spectrum, by frozen waves, found no imaginary mode at its own wavevectors."]}, "run_times": {"this_property": ["Drawing of randomly displaced supercells: 3 s on 4 vCPUs (AMD EPYC).", "r²SCAN+U single point, 40 runs (spin-polarised): from 35 s (120 atoms, 4 k-points) to 4.0 min (200 atoms, 2 k-points) on 16 vCPUs, summing to 53 min.", "PBEsol+U single point (40 atoms, 16 k-points, spin-polarised): 35 s on 4 vCPUs (AMD EPYC).", "PBEsol+U single point (40 atoms, 80 k-points, spin-polarised): 20 s on 16 vCPUs (AMD EPYC).", "PBEsol+U relaxation (40 atoms, 16 k-points, spin-polarised, 7 steps): 27 s on 16 vCPUs (AMD EPYC).", "PBEsol+U single point with band energies, 2 runs (40 atoms, 80 k-points, spin-polarised): 47 s (bands at 30 k-points) and 67 s (bands at 73 k-points) on 16 vCPUs (AMD EPYC).", "PBEsol+U DFPT permittivity and Born charges with their ground state (40 atoms, 32 k-points, 128-point k-mesh for the field's response in a reduced basis, spin-polarised): 15 min on 16 vCPUs (AMD EPYC).", "phono3py and FourPhonon, phonon Boltzmann transport with three-phonon scattering and randomly sampled four-phonon processes, after a fit of force constants to given forces (20 atoms, 315 three-phonon q-points): 4.9 min on 16 vCPUs (AMD EPYC).", "Together these used 20 vCPU-hours."]}}